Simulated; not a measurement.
{"formula": "Mn3ZnC", "space_group": "Pm-3m", "property": "pair of antisites", "of": {"defect": "Mn and Zn on each other's sites", "charge": 0}, "method": {"name": "r²SCAN supercell, relaxed in a fixed cell", "program": "dft", "known_error": "It wasn't checked against measurement; in our tests larger cells changed it by up to 0.52 eV, and may change it by more where the two atoms aren't neighbours or leave their sites."}, "notes": ["Two nearby atoms of unlike elements, from among Mn and Zn, were exchanged in a ferromagnetic supercell of 60 atoms that repeats every 9.7 Å, and all atoms were relaxed in the fixed cell.", "The remaining notes are on the crystal's structure and ground state.", "A non-collinear magnetic order, of which none was calculated, may be lower.", "r²SCAN can give a metal moments that are too large, or that the real one lacks, and can choose the wrong order.", "r²SCAN's large moments on Mn made several metals' volumes over 5% too large in our tests."], "caution": "The crystal's structure or ground state is in some doubt; see the notes after the results.", "values": {"energy_to_exchange_two_nearby_atoms_eV": 1.3}, "structure": {"cell": {"a": 3.97}, "sites": [["Mn", "3c", 0, 0.5, 0.5], ["Zn", "1a", 0, 0, 0], ["C", "1b", 0.5, 0.5, 0.5]], "relaxed_in": "r²SCAN", "starting_structure": "a calculated one from the Materials Project"}, "ground_state": {"method": "r²SCAN", "program": "dft", "energy_above_hull_meV_per_atom": 0, "magnetic_order": "ferromagnetic", "kind_of_order_is_decided_in_this_method": false}, "notes_on_the_results": {"notes": ["The pair is Mn–Zn (2.81 Å), whose exchange takes 1.30 eV.", "The mean distance to the atoms that were nearest to each site goes from 1.99 to 2.00 Å with Zn on Mn's site (2 C) and from 2.81 to 2.80 Å with Mn on Zn's site (1 Zn and 11 Mn).", "The exchanged atoms' moments: Mn −4.2 μB, against +3.0 on its own site. Each is counted in a sphere whose size follows the atom's shortest bond, so part of a change can come from that. It changes the crystal's net moment by −8.13 μB.", "A learned potential (PET-OMat) gave DFT its first guess, and found no other low minimum by pushing the atoms around this pair, leaving aside any in which it goes back.", "The remaining notes are on the crystal's structure and ground state.", "The magnetic order is undecided, since the lowest states are too close to rank with confidence."]}, "run_times": {"this_property": ["The learned potential PET-OMat, relaxations of a supercell with an antisite pair (60 atoms, 1 defect position): 22 s on 16 vCPUs (Intel Xeon).", "r²SCAN relaxation in a fixed cell, 3 runs (60 atoms, 3×3×3 k-mesh, spin-polarised): from 2.1 min (4 steps) to 3.3 min (5 steps) on 16 vCPUs, summing to 7.7 min.", "r²SCAN single point, 2 runs (60 atoms, spin-polarised): 1.8 min (3×3×3 k-mesh) and 10 min (192 k-points) on 16 vCPUs (AMD EPYC).", "r²SCAN single point, 2 runs (5 atoms, spin-polarised): 11 s (324 k-points) and 49 s (2,304 k-points) on 4 vCPUs (AMD EPYC).", "Together these used 5.4 vCPU-hours.", "Its runs, timed or not, include those on the perfect crystal."]}}